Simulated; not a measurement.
{"formula": "LaNiC2", "space_group": "Amm2", "property": "sound speeds, the Debye temperature, and rough estimates of the thermal conductivity", "method": {"name": "Christoffel's equation for sound, starting from the crystal as relaxed in r²SCAN+D3", "program": "dft", "run_in": "r²SCAN+D3", "by_quantity": ["Debye temperature, longitudinal speed of sound, transverse speed of sound: r²SCAN+D3, from the elastic constants"], "in_general": "The elastic constants, from strained cells in the ground state's own method, give the speeds and the Debye temperature. Cahill's model gives the conductivity of a glass, and Slack's formula a rough one for the crystal, with no scattering calculated and the anharmonicity guessed from Poisson's ratio. In our test on 51 measured crystals, with r²SCAN's elastic constants, Slack's was typically off by a factor of 2.6, either way. The ground state's own program gives the stresses. Our own scripts fit the elastic constants to them, and apply the published formulas."}, "structure": {"cell": {"a": 3.987, "b": 4.523, "c": 6.093}, "sites": [["La", "2a", 0, 0, 0], ["Ni", "2b", 0.5, 0, 0.3893], ["C", "4e", 0.5, 0.1499, 0.6986]], "relaxed_in": "r²SCAN+D3", "starting_structure": "a calculated one from the Materials Project"}, "values": {"longitudinal_sound_speed_of_a_polycrystal_in_km/s": 6.22, "shear_sound_speed_of_a_polycrystal_in_km/s": 3.57, "Debye_mean_of_the_sound_speeds_in_km/s": 3.94, "highest_sound_speed_in_any_direction_in_km/s": 6.96, "lowest_sound_speed_in_any_direction_in_km/s": 3.22, "acoustic_impedance_of_a_polycrystal_in_MRayl": 41.6, "Debye_temperature_from_the_elastic_constants_in_K": 489, "least_lattice_thermal_conductivity_at_300_K_by_Cahill's_model_in_W/(m_K)": 1.1, "lattice_thermal_conductivity_at_300_K_by_Slack's_formula_in_W/(m_K)": null}, "notes_on_the_results": {"notes": ["Sound, from the elastic constants by the DFT code's r²SCAN+D3: in a polycrystal 6.22 km/s lengthwise and 3.57 in shear, from a bulk modulus of 145 GPa, a shear modulus of 85.2 GPa and a density of 6.70 g/cm³. Its acoustic impedance is 41.6 MRayl.", "The three waves' speeds in km/s are 5.53, 3.56 and 3.22 along a; 6.83, 4.17 and 3.22 along b; 6.19, 4.17 and 3.56 along c. Over all directions they range from 3.22 to 6.96.", "Debye temperature: 489 K, from a mean speed of 3.94 km/s, which is over the single crystal's directions and weights the slowest waves most.", "Cahill's model gives 1.10 W/(m K) at 300 K for the conductivity that its lattice would have as a glass, which is roughly the least that it could have.", "In r²SCAN+D3 it is a metal, whose electrons carry and scatter heat, so Slack's estimate is left out."]}, "run_times": {"this_calculation": ["r²SCAN+D3 relaxation in a fixed cell for the elastic constants, 6 runs (4 atoms, 19×19×19 k-mesh): from 1.9 min (5 steps) to 2.3 min (6 steps) on 16 vCPUs (AMD EPYC), summing to 12 min."]}}